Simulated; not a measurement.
{"property": "core-level binding energies and their shifts (XPS)", "surface": "bare rutile TiO₂(110)", "species": "Hacac (acetylacetone (enol)), after a reaction on the surface. It is split into C5H7O2 (bonded to the surface's Ti) and H (bonded to the surface's O). Within the adsorbate 1 O–H bond opened.", "structure_from": "r²SCAN+rVV10 in our DFT code relaxed it, after a search with a learned potential. That search was for the whole adsorbate and met this product on the way, so other products may lie lower, and the barrier to it wasn't calculated. In that functional it lies at -2.30 eV from the clean slab and the free adsorbate.", "series": ["Core levels of the products of the adsorption of Hacac on the bare (110) faces of rutile oxides, changing the metal", "Core levels of the products of the adsorption of Hacac on bare TiO₂ and SrTiO₃, changing the form and face", "Core levels of the products of the adsorption of Hacac on rutile TiO₂(110), changing how the surface is ended"], "slab": "The slab was cut from the bulk crystal, with 3 trilayers, of which the lowest is held. Its back has split water, which stands in for the crystal below. Here its cell has 80 O, 20 H, 36 Ti and 5 C in all, on 1.15 nm², which makes 0.87 of the added species per nm². Binding on this face swings with the number of layers. On the bare slab, split water is bound about 0.1 eV (8%) more strongly than the mean for six and seven layers, and NH₃ within 2% of it. The slab's highest filled level lies in its lower half, about 0.3 eV inside the upper half's gap.", "definition": "A binding energy is the energy that takes one electron out of that atom's core shell, with the other electrons relaxed and the nuclei held, as in the main line of an X-ray photoelectron spectrum (XPS). It counts from the clean face's vacuum level, with the substrate's own lines held where they are on the clean face, as spectra are aligned in practice. A measured spectrum counts from the sample's Fermi level, and so lies several eV lower, so it's the distances between the lines here, the substrate's included, that compare with one. A shift is this line less the other, so that a positive one is a higher binding energy. Its initial-state part is the change in the depth of the shell's Kohn–Sham level without a hole, and its final-state part is the rest, which is negative where the hole is better screened. Satellites, multiplets and vibrations are left out.", "method": "Plane-wave PAW DFT in VASP 6.6.1, in r²SCAN, HSE06 and PBEsol, all on that one structure, with a cutoff of 450 eV, real-space projectors, Gaussian smearing of 0.05 eV, a shifted 2×2 mesh, and the Coulomb kernel cut off across the vacuum. The PAW files are O, H, Ti_sv and C. Each energy is the difference of two self-consistent total energies, with and without the hole (ΔSCF). The hole is spherical and has no spin, and the rest of the core is frozen. The runs have no spin. The electron leaves the slab. Our own classical correction turns the thin slab, with a hole in every cell, into a thick solid with one hole. It treats the hole as a charge in a layered dielectric (after Komsa and Pasquarello, Phys. Rev. Lett. 110, 095505, 2013), whose permittivity is the slab's own answer to a field in r²SCAN. With a hole the bands' fillings are held, with few or no empty bands, so VASP's warnings of too few bands and of their order are expected. The energy is minimised until a step gains under 3 meV, or for at most 16 steps (twice, if those still gain over 30), in PBEsol from the ground state's orbitals, and then in each other functional from the last one's. That aims at the state which grows out of the ground state, though where the hole pulls an empty level down, electrons can drift into it. HSE06 took one point of that mesh, plus r²SCAN's change from there to the whole mesh. Charges are Bader's, from critic2, and count the hole's own. They're only a rough guide to a shift, since a hole makes its atom's basin swell, and the border between two atoms of one element moves easily. So a species' gain of Bader electrons overstates what the hole draws from the slab, most of all where its atom is bonded to the surface. A bond here is a distance within about 0.4 Å of the sum of two covalent radii.", "scale": "The calculation gives only differences, so each functional is made to match one measured line of each element, which no shift depends on: O 1s at 539.9 eV in H2O gas (as given by Ozaki et al., 2016); C 1s at 290.84 eV in CH4 gas (as given by Wang and Chong, 2025); Ti 2p3/2 at 453.8 eV from the Fermi level in titanium (as given by the X-Ray Data Booklet), with HSE06 made to match r²SCAN on TiCl4 gas instead. ", "known_errors": "Our lab check was on OH, water and small molecules on oxides, half of them on TiO₂. r²SCAN missed 14 measured shifts between two lines of one element in one sample by 0.30 eV on average, or 11% of their mean size (HSE06 by 0.31 eV and PBEsol by 0.29 eV), and by 1.1 at most, and had the right sign in 14 of the 14 of 0.2 eV or more. It missed 4 distances between lines of unlike elements by 0.34 eV on average, or 0.16% (HSE06 by 0.26 eV and PBEsol by 0.53 eV), and by 0.5 at most. That met our own marks. A transition metal's own line in a compound is less sure: r²SCAN missed 6 measured shifts of Ti, Cr, Fe and Co between gases by 0.45 eV on average, or 18% (HSE06 by 0.30 eV). The scale of Ti is set in a metallic crystal, and carries over to other materials less well. On such scales r²SCAN's binding energies of gases were off from measurements by -0.1 to +0.1 eV for Sn, -1.2 to -0.3 eV for Ti, -1.1 to -0.3 eV for Cr, +0.3 to +0.4 eV for Fe and +0.2 to +0.9 eV for Co (at most 0.3%), and no other element was tested. A distance between such a line and another element's has that error too, and shifts between like compounds should be surer. On the molecules by which we chose the PAW files, r²SCAN's shifts differed on average from those of all-electron PySCF, whose whole core relaxes, by 0.03 eV for O (2%; 8 molecules; 0.05 eV in the final-state part alone), 0.05 eV for C (1%; 10 molecules; 0.03 eV in the final-state part alone) and 0.09 eV for Ti (3%; 3 molecules; 0.10 eV in the final-state part alone). In tests on a few insulators and semiconductors, a line moved by 0.03 eV on average and 0.16 at most with the holes twice as far apart, at the same coverage (21 holes, in PBEsol); by 0.03 eV on average and 0.10 at most with a thicker slab (9 holes, in PBEsol); by 0.01 eV on average and 0.08 at most with a finer k-mesh (15 holes, in PBEsol); by 0.03 eV on average and 0.13 at most with a cutoff of 600 eV and exact projectors (9 holes, in r²SCAN). Between our thin slabs of one compound, the distance of the substrate's own lines from each other varies by up to about 0.4 eV (0.7 in SrTiO₃). No shift of a surface species from a free molecule was checked against measurements, and such a one also has the error of the face's vacuum level. The lines are for this coverage, and include the field of the species in the other cells. In three PBEsol tests outside metals, a quarter of the coverage moved a line by 0.14 to 0.37 eV, or 14 to 27% of the species' change to the vacuum level. A line also depends on its structure: bonds 0.02 Å shorter moved one molecule's Hf 4f by 0.22 eV.", "substrate": {"about": "Its own lines are of a hole on one atom near the clean slab's middle, which is only 4 Å under its outermost atoms, moved by their initial-state shifts to the mean of that element's atoms there.", "binding_energy_eV": {"Ti 2p3/2": {"r²SCAN": 463.75, "HSE06": 464.07, "PBEsol": 463.3}, "O 1s": {"r²SCAN": 536.06, "HSE06": 536.14, "PBEsol": 536.12}}, "standard_deviation_of_those_atoms'_levels_in_r²SCAN_eV": {"Ti": 0.2, "O": 0.26}, "electronic_permittivity_in_the_slab's_middle_in_r²SCAN": 6.2, "change_of_the_vacuum_level_from_the_clean_face's_in_r²SCAN_eV": -1.35}, "lines": [{"line": "O 1s", "atom": "O1", "which_is": "O in C5H7O2, bonded to C, and to Ti of the surface", "atoms_like_it_with_itself": 2, "bond_lengths_ang": {"C": [1.28], "surface Ti": [1.98]}, "height_over_the_clean_face's_outermost_heavy_atom_ang": 0.7, "binding_energy_eV": {"r²SCAN": 537.46, "HSE06": 537.46, "PBEsol": 537.47}, "shifts": [{"from": "the substrate's own line", "eV": {"r²SCAN": 1.4, "HSE06": 1.32, "PBEsol": 1.36}, "initial-state_part_in_r²SCAN_eV": 0.45, "final-state_part_in_r²SCAN_eV": 0.95}, {"from": "free Hacac's O bonded to C", "eV": {"r²SCAN": 0.25, "HSE06": 0.27, "PBEsol": 0.14}, "initial-state_part_in_r²SCAN_eV": 1.98, "final-state_part_in_r²SCAN_eV": -1.73}], "in_r²SCAN": {"bader_charge_without_and_with_the_hole_e": [-1.22, -0.74], "species'_gain_of_bader_electrons_with_the_hole": 0.27, "range_of_the_like_atoms'_initial-state_shifts_from_this_one_eV": [0.0, 0.06], "correction_for_the_hole's_images_already_included_eV": 2.9}}, {"line": "C 1s", "atom": "C2", "which_is": "C in C5H7O2, bonded to O and 2 C", "atoms_like_it_with_itself": 2, "bond_lengths_ang": {"O": [1.28], "C": [1.4, 1.49]}, "height_over_the_clean_face's_outermost_heavy_atom_ang": 1.7, "binding_energy_eV": {"r²SCAN": 292.89, "HSE06": 293.11, "PBEsol": 292.79}, "shifts": [{"from": "free Hacac's C bonded to O and 2 C (the mean of 2 such atoms, at 292.87 eV in r²SCAN)", "eV": {"r²SCAN": 0.02, "HSE06": 0.07, "PBEsol": -0.06}, "initial-state_part_in_r²SCAN_eV": 1.72, "final-state_part_in_r²SCAN_eV": -1.7}], "in_r²SCAN": {"bader_charge_without_and_with_the_hole_e": [0.76, -0.37], "species'_gain_of_bader_electrons_with_the_hole": 0.26, "correction_for_the_hole's_images_already_included_eV": 3.02}}, {"line": "C 1s", "atom": "C3", "which_is": "C in C5H7O2, bonded to H and 2 C", "atoms_like_it_with_itself": 1, "bond_lengths_ang": {"H": [1.08], "C": [1.4, 1.4]}, "height_over_the_clean_face's_outermost_heavy_atom_ang": 2.2, "binding_energy_eV": {"r²SCAN": 290.07, "HSE06": 290.11, "PBEsol": 290.12}, "shifts": [{"from": "free Hacac's C bonded to H and 2 C", "eV": {"r²SCAN": -0.07, "HSE06": -0.05, "PBEsol": -0.12}, "initial-state_part_in_r²SCAN_eV": 1.49, "final-state_part_in_r²SCAN_eV": -1.56}], "in_r²SCAN": {"bader_charge_without_and_with_the_hole_e": [-0.01, -1.26], "species'_gain_of_bader_electrons_with_the_hole": 0.24, "correction_for_the_hole's_images_already_included_eV": 3.07}}, {"line": "C 1s", "atom": "C4", "which_is": "C in C5H7O2, bonded to 3 H and C", "atoms_like_it_with_itself": 2, "bond_lengths_ang": {"H": [1.09, 1.09, 1.09], "C": [1.49]}, "height_over_the_clean_face's_outermost_heavy_atom_ang": 2.4, "binding_energy_eV": {"r²SCAN": 290.86, "HSE06": 290.92, "PBEsol": 290.8}, "shifts": [{"from": "free Hacac's C bonded to 3 H and C (the mean of 2 such atoms, at 291.05 eV in r²SCAN, which lie from 290.88 to 291.21)", "eV": {"r²SCAN": -0.19, "HSE06": -0.17, "PBEsol": -0.24}, "initial-state_part_in_r²SCAN_eV": 1.15, "final-state_part_in_r²SCAN_eV": -1.34}], "in_r²SCAN": {"bader_charge_without_and_with_the_hole_e": [-0.03, -1.13], "species'_gain_of_bader_electrons_with_the_hole": 0.17, "correction_for_the_hole's_images_already_included_eV": 3.18}}, {"line": "Ti 2p3/2", "atom": "Ti5", "which_is": "surface Ti bonded to 5 O, and to O of the species", "atoms_like_it_with_itself": 2, "bond_lengths_ang": {"O": [1.93, 1.94, 1.96, 1.97, 1.98], "species O": [1.98]}, "height_over_the_clean_face's_outermost_heavy_atom_ang": -1.2, "doubt": "Its energy was slow to settle, probably as electrons drifted into a level that the hole pulls down. So every functional's value may include some or all of that transfer, and a measured line may be split, or lie higher. ", "binding_energy_eV": {"r²SCAN": 463.93, "HSE06": 464.32, "PBEsol": 463.47}, "shifts": [{"from": "the substrate's own line", "eV": {"r²SCAN": 0.19, "HSE06": 0.25, "PBEsol": 0.17}, "initial-state_part_in_r²SCAN_eV": 0.25, "final-state_part_in_r²SCAN_eV": -0.06}], "in_r²SCAN": {"bader_charge_without_and_with_the_hole_e": [2.34, 2.12], "correction_for_the_hole's_images_already_included_eV": 2.66}}, {"line": "O 1s", "atom": "O6", "which_is": "surface O bonded to H and 2 Ti", "atoms_like_it_with_itself": 1, "bond_lengths_ang": {"H": [0.97], "Ti": [2.02, 2.03]}, "height_over_the_clean_face's_outermost_heavy_atom_ang": 0.0, "binding_energy_eV": {"r²SCAN": 537.28, "HSE06": 537.37, "PBEsol": 537.22}, "shifts": [{"from": "the substrate's own line", "eV": {"r²SCAN": 1.22, "HSE06": 1.23, "PBEsol": 1.1}, "initial-state_part_in_r²SCAN_eV": 0.0, "final-state_part_in_r²SCAN_eV": 1.22}], "in_r²SCAN": {"bader_charge_without_and_with_the_hole_e": [-1.25, -0.83], "correction_for_the_hole's_images_already_included_eV": 2.69}}], "agreement_of_the_functionals": {"shifts_whose_sign_they_agree_on": 5, "shifts_whose_sign_they_disagree_on": 0, "other_shifts_within_0.1_eV_of_zero_in_one_or_more": 2, "their_mean_span": "0.10 eV, or 20% of the shifts' mean size"}, "clean_face's_top_atoms'_binding_energies_in_r²SCAN_eV": ["O bonded to 2 Ti, 0.0 Å deep: 535.33", "Ti bonded to 6 O, 1.1 Å deep: 463.20", "O bonded to 3 Ti, 1.1 Å deep: 536.12", "Ti bonded to 5 O, 1.4 Å deep: 463.79", "O bonded to 3 Ti, 2.6 Å deep: 535.43"], "structure": {"about": "In Å, with z along the outward normal. The atoms with lines are numbered, and the rest of the species and the slab's nearest atoms follow.", "cell_ang": [[10.972, 0.0, 0.0], [3.312, 10.46, 0.0], [0.0, 0.0, 24.0]], "atoms": ["O1 0.00 0.00 0.00", "C2 0.59 -0.58 0.98", "C3 1.83 -0.19 1.48", "C4 -0.16 -1.70 1.62", "Ti5 -0.01 -0.10 -1.98", "O6 -1.88 2.45 -0.70", "C 3.92 1.19 1.67", "C 2.63 0.85 0.99", "O 2.31 1.58 -0.01", "H 3.87 2.23 2.01", "H 4.73 1.13 0.94", "H 4.14 0.53 2.50", "H 2.21 -0.74 2.33", "H -0.30 -2.50 0.88", "H 0.36 -2.11 2.49", "H -1.15 -1.35 1.91", "H -1.43 1.88 -0.06", "Ti 2.36 1.66 -1.94", "O 1.91 -0.25 -2.00", "O 0.43 1.79 -2.04", "O -0.50 -2.00 -1.92", "O -1.98 0.00 -1.94", "O -0.03 -0.13 -3.95", "Ti -3.21 1.57 -1.94", "Ti -0.64 3.46 -1.96", "O -0.46 -4.45 -0.74", "O -1.97 2.55 -3.30", "O -4.31 0.76 -0.77", "O -6.72 -0.96 -0.75", "O 1.88 -2.69 -0.75", "O -4.28 3.26 -1.86", "O -1.92 4.99 -1.86", "O 4.33 1.53 -1.93", "O 2.87 3.54 -1.93", "O 0.48 4.21 -0.78", "Ti -2.38 -1.85 -2.22", "Ti 0.74 -3.61 -1.85", "Ti -5.53 -0.14 -1.85", "Ti 1.20 0.76 -5.17", "O 1.93 -2.77 -3.30"]}, "run_times": ["the ground state of a slab in VASP, in PBEsol and then r²SCAN, with its answer to a field (141 atoms): 1,589 s on 16 vCPUs (AMD EPYC).", "the ground state of a slab in VASP, in PBEsol and then r²SCAN and then HSE06 (141 atoms): 4,711 s on 16 vCPUs (AMD EPYC).", "a core hole of a slab in VASP, in PBEsol and then r²SCAN, 6 runs (141 atoms): 713 to 1,083 s each on 16 vCPUs (AMD EPYC, Intel Xeon).", "a core hole of a slab in VASP, in PBEsol and then r²SCAN and then HSE06, 6 runs (141 atoms): 2,030 to 2,782 s each on 16 vCPUs (AMD EPYC, Intel Xeon)."]}